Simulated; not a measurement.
{"formula": "GaAs", "crystal": "GaAs", "space_group": "F-43m", "property": "how much a point defect lowers the lattice thermal conductivity", "of": {"defect": "S on As's site", "site": "4c (0.25, 0.25, 0.25)", "charge": 1, "unpaired_electrons": 0, "guest's_distance_from_that_site_in_r²SCAN_Å": 0.0, "masses_amu": {"S": 32.1, "As": 74.9}, "1e20_per_cm3_as_percent_of_the_atoms": 0.23}, "series": ["Defects on As's site in GaAs, at a charge of +1, as scatterers of heat", "S on As's site in GaAs, at each charge, as a scatterer of heat", "S on As's site in different crystals, at a charge of +1, as a scatterer of heat"], "method": {"programs": "VASP 6.6.1 for the forces, phono3py 4.13 for three-phonon scattering and the Boltzmann equation, FourPhonon 1.3 for four-phonon scattering, and our own scripts for the sum over the three lowest branches, isotope scattering (by Tamura's formula), relaxations, force constants and T-matrix", "steps": ["The defect's spin and starting structure were taken from a separate search of ours in VASP, among several structures. By that search's energies in r²SCAN, set against HSE06's band edges, this is its stable charge for Fermi levels from 0 to 1.35 eV above the valence-band top, in a gap of 1.36 eV.", "It was relaxed in r²SCAN in supercells of 64 and 216 sites, and from r²SCAN's structure in HSE06 and in PBEsol in 64, each at that method's own lattice constants, in a uniform background charge. Since one k-point can distort a defect in the small supercell, r²SCAN relaxed it there with 4 symmetric ones, and the force that one alone then leaves was taken out of the other two methods' relaxations. Its distances and stretching constants are given for the large supercell in r²SCAN, and for the small one in the other two.", "In each of those, force constants were calculated for the guest and its first neighbours, and for any far-moved or spin-bearing atoms and their neighbours, by moves of ±0.02 Å, with symmetry used for equivalent atoms. In r²SCAN's small supercell that was done for the nearest 17 atoms, out to about the second neighbours, and every method takes the outer ones' part from there. HSE06 and PBEsol take the change from the small supercell to the large one from r²SCAN. Further out, to about 11 Å, the change in the force constants comes from the defect's strain and the pure crystal's third-order constants.", "Each phonon's rate of scattering is the T-matrix's, which holds to all orders for one defect in an endless crystal (after Mingo and others, 2010). It's averaged over the defect's orientations, multiplied by the concentration, and added to the phonon's other rates. A rate that is given for a frequency is a weighted mean over the phonons within about 12% of it, each scaled to it as the fourth power (or within about 20% and as the square, for the pure crystal's). So near a sharp resonance it can be far from the rate at that very frequency. Mass and bonds interfere, so their separate parts don't add up to the whole. A resonance here is a frequency at which one scattering channel's phase shift rises through an odd multiple of π/2, where that channel scatters as strongly as it can. It may be sharp or very broad, and is counted only if the shift goes on by at least 0.1π before it falls back. The shifts are found with the crystal's spectrum smoothed over about 0.2% of its highest frequency, so a resonance that needs a sharper feature of that spectrum, such as a flat band's edge, isn't counted. In 200 tests on coarser grids of frequencies and wavevectors, 96% gave the same result within 3%. In the others the lowest resonance moved by up to 60%, or was found on only one grid.", "The pure crystal was relaxed in each method, at 0 K and with no thermal expansion. HSE06's was relaxed in r²SCAN with the hybrid's change in the forces and stress added, as found in a supercell of 64 atoms.", "Its harmonic force constants come from moving each atom by ±0.02 Å, in r²SCAN in a supercell of 216 atoms. HSE06's and PBEsol's are those, plus the method's own difference from r²SCAN in 64 atoms. Each supercell has one k-point, away from Γ, and a cutoff of 420 eV. The host's Ga has its d shell in the PAW core. The dipoles' long-range part has VASP's Born charges in PBEsol, and the electronic permittivity in r²SCAN from our DFT code. It's multiplied by 1.01 in HSE06 and 0.88 in PBEsol, as fitted to their distant force constants.", "Its third- and fourth-order constants were fitted to the forces in small, randomly shaken supercells, in r²SCAN and in PBEsol. HSE06 has no fit of its own. It takes r²SCAN's, with the third order multiplied by 1.03, the ratio of the two methods' cubic forces in one shaken supercell.", "The conductivity is the lattice's alone, with three-phonon, four-phonon and natural isotope scattering, and is a mean over directions unless one is named. Relaxation times were summed over a mesh of 29,791 wavevectors, except in the three lowest branches, which our own script summed over 6,000 distinct ones that crowd towards Γ. There the three- and four-phonon rates are interpolated, with the three-phonon ones near Γ calculated on meshes two and four times as fine. For longer waves than were calculated, both are taken to fall as the square of the frequency. What the full solution of the Boltzmann equation adds to the relaxation times' result was taken from a mesh of 9,261 wavevectors, and the tunnelling between branches was added."], "known_error": "This method missed our pass mark against measurements at 300 K. For 11 impurities that give few free carriers, r²SCAN's added thermal resistivity is typically off by a factor of 1.6, either way, where the mark was 1.5. The worst three are off by 2.5 to 3, and the conductivity itself typically by 22%. Of 21 pairs of their samples that differ clearly, 15 are in the right order. A twelfth impurity gave no result. It's much worse for dopants that give free carriers. For five in Si, 3C-SiC and GaN, the measured added resistivity is typically four times r²SCAN's, and can be far more, probably because the carriers' own scattering is left out. So these values aren't those of a crystal with that many free carriers. The change in the force constants is cut off beyond the nearest atoms, in every method alike. Against r²SCAN's own forces for a frozen sound wave, on ten dopants, that put the bonds' part of the scattering off by about 10% in the middle of the acoustic band, and by a typical factor of 1.5 (2.7 at worst) at the lowest frequencies tested, either way. Against published calculations of 12 defects, r²SCAN's added resistivity is within 40% for nine. For three shallow dopants it's about two to four times smaller than theirs, which we haven't explained."}, "results": {"r²SCAN": {"mean_conductivity_at_300_K_without_free_carriers_W_per_m_K": {"pure": 43.2, "1e17 per cm³": 43.2, "1e18 per cm³": 43.1, "1e19 per cm³": 42.4, "1e20 per cm³": 37.0, "1e21 per cm³": 21.6}, "defects_per_cm3_that_lower_it_by": {"a tenth": 6.3e+19, "half": "over 1e21"}, "with_1e20_defects_per_cm3": {"fall_at_300_K_percent": 14, "added_thermal_resistivity_at_300_K_m_K_per_kW": 3.9, "conductivity_at_300_K_with_part_of_the_scattering_W_per_m_K": {"the change of mass alone": 39.3, "the change of the bonds alone": 38.8}, "other_conductivities_W_per_m_K": {"at 200 K": {"pure": 70.5, "with_defects": 56.3}, "at 400 K": {"pure": 30.7, "with_defects": 27.4}, "at 600 K": {"pure": 19.0, "with_defects": 17.7}, "with boundaries that limit free paths to 20 nm, at 300 K": {"pure": 7.19, "with_defects": 6.59}, "with boundaries that limit free paths to 100 nm, at 300 K": {"pure": 16.6, "with_defects": 14.4}, "with boundaries that limit free paths to 1000 nm, at 300 K": {"pure": 31.2, "with_defects": 26.2}}, "below_which_half_of_the_heat_is_carried_by_relaxation_times_at_300_K": {"frequency_THz": {"pure": 1.8}, "free_path_nm": {"pure": 190}}, "mean_scattering_rates_of_phonons_at_300_K_per_ns": {"0.5 THz": {"by_the_defects": 0.0059, "by_their_mass_alone": 0.004, "by_their_bonds_alone": 0.002, "in_the_pure_crystal": 2.2}, "1 THz": {"by_the_defects": 0.11, "by_their_mass_alone": 0.07, "by_their_bonds_alone": 0.042, "in_the_pure_crystal": 4.8}, "1.5 THz": {"by_the_defects": 0.8, "by_their_mass_alone": 0.44, "by_their_bonds_alone": 0.48, "in_the_pure_crystal": 9.0}, "2 THz": {"by_the_defects": 5.7, "by_their_mass_alone": 2.5, "by_their_bonds_alone": 3.7, "in_the_pure_crystal": 30}, "3 THz": {"by_the_defects": 11, "by_their_mass_alone": 9.8, "by_their_bonds_alone": 6.6, "in_the_pure_crystal": 49}, "4 THz": {"by_the_defects": 7.1, "by_their_mass_alone": 3.2, "by_their_bonds_alone": 8.3, "in_the_pure_crystal": 85}}}, "lowest_resonance": "none up to 4.7 THz, below which over 90% of the pure crystal's heat is carried", "the_guest's_neighbours": [{"to": "4 Ga", "distance_Å": 2.49, "stretching_constant_eV_per_Å2": 2.1}], "As's_neighbours_in_the_pure_crystal": [{"to": "4 Ga", "distance_Å": 2.46, "stretching_constant_eV_per_Å2": 5.9}], "principal_stiffnesses_against_moving_that_atom_alone_eV_per_Å2": {"S": [6.9, 6.9, 6.9], "As in the pure crystal": [11.4, 11.4, 11.4]}}, "HSE06": {"mean_conductivity_at_300_K_without_free_carriers_W_per_m_K": {"pure": 46.9, "1e17 per cm³": 46.9, "1e18 per cm³": 46.8, "1e19 per cm³": 46.0, "1e20 per cm³": 39.9, "1e21 per cm³": 23.1}, "defects_per_cm3_that_lower_it_by": {"a tenth": 6e+19, "half": 9.5e+20}, "with_1e20_defects_per_cm3": {"fall_at_300_K_percent": 15, "added_thermal_resistivity_at_300_K_m_K_per_kW": 3.7, "conductivity_at_300_K_with_part_of_the_scattering_W_per_m_K": {"the change of mass alone": 42.6, "the change of the bonds alone": 41.8}, "other_conductivities_W_per_m_K": {"at 200 K": {"pure": 76.5, "with_defects": 60.6}, "at 400 K": {"pure": 33.4, "with_defects": 29.6}, "at 600 K": {"pure": 20.8, "with_defects": 19.2}, "with boundaries that limit free paths to 20 nm, at 300 K": {"pure": 7.42, "with_defects": 6.77}, "with boundaries that limit free paths to 100 nm, at 300 K": {"pure": 17.3, "with_defects": 14.9}, "with boundaries that limit free paths to 1000 nm, at 300 K": {"pure": 33.3, "with_defects": 27.8}}, "below_which_half_of_the_heat_is_carried_by_relaxation_times_at_300_K": {"frequency_THz": {"pure": 1.8}, "free_path_nm": {"pure": 220}}, "mean_scattering_rates_of_phonons_at_300_K_per_ns": {"0.5 THz": {"by_the_defects": 0.0056, "by_their_mass_alone": 0.0038, "by_their_bonds_alone": 0.0019, "in_the_pure_crystal": 1.9}, "1 THz": {"by_the_defects": 0.099, "by_their_mass_alone": 0.066, "by_their_bonds_alone": 0.04, "in_the_pure_crystal": 4.4}, "1.5 THz": {"by_the_defects": 0.72, "by_their_mass_alone": 0.4, "by_their_bonds_alone": 0.43, "in_the_pure_crystal": 7.9}, "2 THz": {"by_the_defects": 5.1, "by_their_mass_alone": 2.3, "by_their_bonds_alone": 3.5, "in_the_pure_crystal": 27}, "3 THz": {"by_the_defects": 13, "by_their_mass_alone": 10, "by_their_bonds_alone": 8.1, "in_the_pure_crystal": 50}, "4 THz": {"by_the_defects": 7.4, "by_their_mass_alone": 3.2, "by_their_bonds_alone": 8.2, "in_the_pure_crystal": 70}}}, "lowest_resonance": "none up to 4.8 THz, below which over 90% of the pure crystal's heat is carried", "the_guest's_neighbours": [{"to": "4 Ga", "distance_Å": 2.49, "stretching_constant_eV_per_Å2": 2.0}], "As's_neighbours_in_the_pure_crystal": [{"to": "4 Ga", "distance_Å": 2.45, "stretching_constant_eV_per_Å2": 6.1}], "principal_stiffnesses_against_moving_that_atom_alone_eV_per_Å2": {"S": [7.1, 7.1, 7.1], "As in the pure crystal": [11.9, 11.9, 11.9]}}, "PBEsol": {"mean_conductivity_at_300_K_without_free_carriers_W_per_m_K": {"pure": 36.9, "1e17 per cm³": 36.9, "1e18 per cm³": 36.9, "1e19 per cm³": 36.3, "1e20 per cm³": 32.3, "1e21 per cm³": 19.9}, "defects_per_cm3_that_lower_it_by": {"a tenth": 7.4e+19, "half": "over 1e21"}, "with_1e20_defects_per_cm3": {"fall_at_300_K_percent": 13, "added_thermal_resistivity_at_300_K_m_K_per_kW": 3.9, "conductivity_at_300_K_with_part_of_the_scattering_W_per_m_K": {"the change of mass alone": 34.2, "the change of the bonds alone": 33.7}, "other_conductivities_W_per_m_K": {"at 200 K": {"pure": 61.0, "with_defects": 49.9}, "at 400 K": {"pure": 26.2, "with_defects": 23.7}, "at 600 K": {"pure": 16.1, "with_defects": 15.1}, "with boundaries that limit free paths to 20 nm, at 300 K": {"pure": 6.14, "with_defects": 5.67}, "with boundaries that limit free paths to 100 nm, at 300 K": {"pure": 13.6, "with_defects": 12.0}, "with boundaries that limit free paths to 1000 nm, at 300 K": {"pure": 25.8, "with_defects": 22.2}}, "below_which_half_of_the_heat_is_carried_by_relaxation_times_at_300_K": {"frequency_THz": {"pure": 1.6}, "free_path_nm": {"pure": 250}}, "mean_scattering_rates_of_phonons_at_300_K_per_ns": {"0.5 THz": {"by_the_defects": 0.007, "by_their_mass_alone": 0.005, "by_their_bonds_alone": 0.0022, "in_the_pure_crystal": 1.9}, "1 THz": {"by_the_defects": 0.13, "by_their_mass_alone": 0.09, "by_their_bonds_alone": 0.052, "in_the_pure_crystal": 5.0}, "1.5 THz": {"by_the_defects": 1.3, "by_their_mass_alone": 0.65, "by_their_bonds_alone": 0.83, "in_the_pure_crystal": 11}, "2 THz": {"by_the_defects": 9.3, "by_their_mass_alone": 3.7, "by_their_bonds_alone": 6.3, "in_the_pure_crystal": 44}, "3 THz": {"by_the_defects": 11, "by_their_mass_alone": 12, "by_their_bonds_alone": 5.2, "in_the_pure_crystal": 70}, "4 THz": {"by_the_defects": 7.7, "by_their_mass_alone": 3.4, "by_their_bonds_alone": 10, "in_the_pure_crystal": 130}}}, "lowest_resonance": "none up to 4.3 THz, below which over 90% of the pure crystal's heat is carried", "the_guest's_neighbours": [{"to": "4 Ga", "distance_Å": 2.49, "stretching_constant_eV_per_Å2": 2.3}], "As's_neighbours_in_the_pure_crystal": [{"to": "4 Ga", "distance_Å": 2.46, "stretching_constant_eV_per_Å2": 5.9}], "principal_stiffnesses_against_moving_that_atom_alone_eV_per_Å2": {"S": [6.7, 6.7, 6.7], "As in the pure crystal": [10.9, 10.9, 10.9]}}}, "agreement": "At 300 K, 1e20 of these defects per cm³ lower the mean conductivity by 14% in r²SCAN, 15% in HSE06 and 13% in PBEsol. So the methods agree closely on the added resistivity, whose largest value is 1.05 times the smallest. Beside that of the As that it replaces, the guest's mean stiffness is 40% lower in r²SCAN, 40% lower in HSE06 and 39% lower in PBEsol. In every method the changes of mass and of the bonds scatter about equally. None of them has a resonance in the range that was searched.", "structure": {"host": {"cell_in_Å": {"r²SCAN": {"a": 5.672}, "HSE06": {"a": 5.667}, "PBEsol": {"a": 5.683}}, "sites_in_r²SCAN": [["Ga", "4a", 0.0, 0.0, 0.0], ["As", "4c", 0.25, 0.25, 0.25]], "starting_structure": "a measured one from the Crystallography Open Database"}, "the_guest's_place_in_r²SCAN_as_fractions_of_the_cell": [0.25, 0.25, 0.25], "nearby_atoms_in_r²SCAN_in_Å_from_the_guest_with_x_along_a_and_y_in_the_plane_of_a_and_b": [["S", 0.0, 0.0, 0.0], ["Ga", -1.44, -1.44, -1.43], ["Ga", 1.43, 1.43, -1.43], ["Ga", 1.43, -1.44, 1.44], ["Ga", -1.44, 1.43, 1.44], ["As", 2.83, 2.83, 0.02], ["As", -2.83, -2.83, 0.02], ["As", -2.83, 0.01, -2.82], ["As", -0.02, 2.83, -2.83], ["As", 2.82, 0.01, 2.83], ["As", -0.02, -2.83, 2.83], ["As", 2.82, -2.83, -0.01], ["As", 0.01, -2.83, -2.82], ["As", 2.83, -0.02, -2.83], ["As", -2.83, 2.82, -0.01], ["As", -2.83, -0.02, 2.83], ["As", 0.01, 2.82, 2.83]]}, "notes": {"on all the methods": ["These values are for this defect alone, spread at random, with no clusters or precipitates. The higher concentrations may be far more than the crystal can dissolve.", "A charged defect comes with free carriers or with other defects that balance its charge, and their own scattering is left out, as is any heat that carriers conduct. For a shallow dopant, the free carriers can scatter more than the dopant does.", "The charge's pull on the ions is included only within the supercell. In 16 tests in r²SCAN, carrying it on to 11 Å by Coulomb's law typically raised the added resistivity by about 10% (from −4 to +21%), so it's probably a little low here, unless other charges screen that pull. The rates at the lowest frequencies typically rose by half, and at most nearly threefold, while some others fell. In 56 more tests it moved the lowest resonance by over 10% in about a tenth, and at most by a factor of two.", "Spin–orbit coupling is left out.", "In r²SCAN, the added resistivity at 1e20 per cm³ changes by 0.86% without the finest mesh of wavevectors, by relaxation times, and by 2.4% if the second neighbours' own force constants come from the strain alone.", "The pure crystal's own force constants and scattering rates were calculated once beforehand, in 113 core-hours, which the runs below leave out.", "VASP prints its BRMIX warning once in a charged cell's first, rough run, since that starts from neutral atoms' density. That one is harmless."]}, "run_times": ["r²SCAN relaxation in VASP, 2 runs (64 to 216 atoms): 410 to 665 s each on 32 vCPUs (AMD EPYC).", "r²SCAN relaxation in VASP (64 atoms): 70 s on 16 vCPUs (AMD EPYC).", "r²SCAN force constants in VASP (64 atoms): 619 s on 16 vCPUs (AMD EPYC).", "the change in the force constants, and the supercell's stability, 4 runs: 2 s each on 4 vCPUs (AMD EPYC, Intel Xeon).", "r²SCAN force constants in VASP, 2 runs (216 atoms): 929 to 1,450 s each on 32 vCPUs (AMD EPYC, Intel Xeon).", "the T-matrix, and the Boltzmann equation in phono3py, 3 runs: 259 to 404 s each on 16 vCPUs (AMD EPYC, Intel Xeon).", "the scattering's phase shifts, for any resonances, 3 runs: 75 to 77 s each on 16 vCPUs (AMD EPYC, Intel Xeon).", "HSE06 relaxation in VASP (64 atoms): 255 s on 16 vCPUs (Intel Xeon).", "HSE06 force constants in VASP (64 atoms): 1,006 s on 16 vCPUs (AMD EPYC).", "PBEsol relaxation in VASP (64 atoms): 57 s on 16 vCPUs (AMD EPYC).", "PBEsol force constants in VASP (64 atoms): 148 s on 16 vCPUs (AMD EPYC)."]}